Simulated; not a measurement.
{"formula": "C10H12CuN4O6S2", "space_group": "P-1", "property": "relaxed structure and formation energy", "method": {"name": "r²SCAN+rVV10", "program": "dft", "known_error": "On molecular and organic crystals with hydrogen in our tests, none with a Hubbard U, it put 14 formation energies 0.1 eV per atom below their measured enthalpies, and made volumes 5% too small, on average. Its competing phases and elements may have used any of our builds. Put on one zero, their energies agreed within 0.13 meV per atom in nine of ten, but about one magnetic run in fifty ended in another state."}, "notes": ["The hull is built from a list of measured and predicted phases of these elements, in the same method. Most of those were relaxed by a learned potential and then loosely by DFT, which in a few left the potential's cell as it was.", "In our tests the cohesive energies of 22 transition metals missed by 0.4 eV per atom on average, and a compound carries its elements' errors in proportion.", "The formation energy leaves out zero-point energy, which matters with so much hydrogen, and in our tests those of compounds rich in N–H bonds lay 0.06 to 0.19 eV per atom below their measured enthalpies.", "The cohesive energy is relative to free atoms, and not to free molecules.", "An organic compound can lie far above the hull and still keep, since its bonds change only over high barriers.", "The groups are judged by their atoms' distances, and leave out bonds to metals.", "A label such as C1 counts that element's sites, in the structure's order.", "The formation energy is relative to fcc Cu, graphite, O₂ molecules, N₂ molecules, H₂ molecules and orthorhombic S₈.", "Our list of phases has no other structure of this formula, so none was compared.", "r²SCAN binds monovalent Cu in oxides too weakly against divalent Cu and the metal, by about 0.1 eV for each Cu atom in our test against measurement. So it makes Cu₂O unstable against CuO and Cu, though the real one is stable.", "Without a U, the gap in r²SCAN+rVV10 of a compound with moments on an open d shell can be several times too narrow.", "r²SCAN+rVV10 can choose the wrong magnetic order, or give one to a crystal that really has none."], "caution": "Some of these results are doubtful; see the notes after them.", "structure": {"cell": {"a": 9.374, "b": 9.613, "c": 9.717, "alpha": 68.07, "beta": 62.1, "gamma": 70.38}, "sites": [["Cu", "2i", 0.1916, 0.1588, 0.419], ["C", "2i", 0.1483, 0.8573, 0.679], ["C", "2i", 0.193, 0.7081, 0.4997], ["C", "2i", 0.2032, 0.8577, 0.4275], ["C", "2i", 0.2392, 0.9421, 0.2609], ["C", "2i", 0.2544, 0.2616, 0.6176], ["C", "2i", 0.2582, 0.1676, 0.0737], ["C", "2i", 0.284, 0.89, 0.1319], ["C", "2i", 0.3351, 0.4177, 0.2287], ["C", "2i", 0.4348, 0.2185, 0.5107], ["C", "2i", 0.4912, 0.301, 0.2315], ["O", "2i", 0.091, 0.6523, 0.055], ["O", "2i", 0.1462, 0.2138, 0.6125], ["O", "2i", 0.1987, 0.371, 0.3037], ["O", "2i", 0.2238, 0.3331, 0.715], ["O", "2i", 0.3471, 0.5512, 0.1486], ["O", "2i", 0.4641, 0.1764, 0.3726], ["N", "2i", 0.1178, 0.9068, 0.8023], ["N", "2i", 0.1767, 0.9425, 0.5286], ["N", "2i", 0.2275, 0.0983, 0.2283], ["N", "2i", 0.2544, 0.3169, 0.0038], ["H", "2i", 0.0163, 0.3477, 0.8537], ["H", "2i", 0.0985, 0.829, 0.9133], ["H", "2i", 0.1066, 0.0203, 0.7828], ["H", "2i", 0.1731, 0.6237, 0.1018], ["H", "2i", 0.2055, 0.6219, 0.4466], ["H", "2i", 0.1912, 0.3919, 0.0732], ["H", "2i", 0.2612, 0.3542, 0.889], ["H", "2i", 0.3047, 0.7733, 0.1297], ["H", "2i", 0.4167, 0.6419, 0.7851], ["H", "2i", 0.4618, 0.7466, 0.8712], ["H", "2i", 0.4863, 0.1176, 0.5864], ["H", "2i", 0.4978, 0.3108, 0.4769], ["S", "2i", 0.1532, 0.6667, 0.7019], ["S", "2i", 0.3092, 0.0396, 0.9612]], "relaxed_in": "r²SCAN+rVV10", "before_relaxation": {"source": "a measured one from the Crystallography Open Database", "space_group": "P-1", "cell": {"a": 9.688, "b": 9.72, "c": 9.831, "alpha": 68.64, "beta": 62.33, "gamma": 71.74}, "sites": [["Cu", "2i", 0.1987, 0.1609, 0.4138], ["C", "2i", 0.1471, 0.865, 0.6759], ["C", "2i", 0.1928, 0.716, 0.5002], ["C", "2i", 0.2049, 0.86, 0.4284], ["C", "2i", 0.2422, 0.9416, 0.261], ["C", "2i", 0.2583, 0.2612, 0.6152], ["C", "2i", 0.2588, 0.162, 0.0757], ["C", "2i", 0.2859, 0.8896, 0.1362], ["C", "2i", 0.3335, 0.4234, 0.2285], ["C", "2i", 0.4303, 0.2172, 0.5126], ["C", "2i", 0.4837, 0.3182, 0.2372], ["O", "2i", 0.0872, 0.6679, 0.0592], ["O", "2i", 0.155, 0.2173, 0.6035], ["O", "2i", 0.2075, 0.3677, 0.2938], ["O", "2i", 0.228, 0.3285, 0.7134], ["O", "2i", 0.3419, 0.5541, 0.1528], ["O", "2i", 0.4593, 0.1892, 0.3692], ["N", "2i", 0.1162, 0.9148, 0.7968], ["N", "2i", 0.1783, 0.9471, 0.5264], ["N", "2i", 0.2294, 0.0965, 0.2283], ["N", "2i", 0.2531, 0.3081, 0.0066], ["H", "2i", 0.0164, 0.331, 0.8536], ["H", "2i", 0.1, 0.8453, 0.9039], ["H", "2i", 0.1157, 0.0179, 0.7746], ["H", "2i", 0.1576, 0.6386, 0.1136], ["H", "2i", 0.2055, 0.646, 0.4495], ["H", "2i", 0.2069, 0.3826, 0.069], ["H", "2i", 0.2672, 0.3366, 0.9015], ["H", "2i", 0.3017, 0.789, 0.1403], ["H", "2i", 0.4516, 0.6266, 0.758], ["H", "2i", 0.4575, 0.7146, 0.8599], ["H", "2i", 0.4752, 0.1276, 0.5746], ["H", "2i", 0.486, 0.2966, 0.4866], ["S", "2i", 0.1506, 0.6769, 0.7003], ["S", "2i", 0.309, 0.0345, 0.9662]]}}, "values": {"formation_energy_eV_per_atom": -0.397, "energy_above_hull_meV_per_atom": 211, "cohesive_energy_eV_per_atom": 4.73, "band_gap_eV": 1.18, "gap_is_direct": false, "least_direct_gap_eV": 1.19, "density_g_per_cm3": 1.94, "volume_Å3_per_atom": 10.05, "magnetic_order": "ferromagnetic", "kind_of_order_is_decided_in_this_method": false, "net_moment_μB_per_formula_unit": 1.0, "covalent_groups_of_non_metals_per_formula_unit": {"C6H6N4S2": 1, "C4H4O5": 1, "H2O": 1}, "dimensions_of_bonding": 0, "is_polar": false, "nearest_neighbours_Å": {"O–H": 0.98, "N–H": 1.01, "C–H": 1.08, "C–O": 1.24, "C–N": 1.33, "C–C": 1.35, "C–S": 1.72, "Cu–O": 1.93}, "neighbours": {"Cu": "3 O (1 at 1.93, 1 at 1.96 and 1 at 2.43 Å) and 2 N at 1.97 and 1.99 Å [distorted CuO₃N₂ square pyramid]", "C1 and C6": "2 N at 1.33 to 1.34 Å (125 to 127° apart) and 1 S at 1.75 Å", "C2 and C7": "1 H at 1.08 Å, 1 C at 1.35 to 1.36 Å and 1 S at 1.72 to 1.73 Å (C–C–S 110°)", "C3 and C4": "2 C at 1.35 to 1.44 Å and 1 N at 1.39 Å", "C5 and C8": "2 O at 1.24 to 1.28 Å (123 to 124° apart) and 1 C at 1.52 Å", "C9 and C10": "2 H at 1.09 to 1.10 Å (108° apart), 1 O at 1.42 Å and 1 C at 1.52 Å (O–C–C 114 to 115°)", "O1": "2 H at 0.98 Å (106° apart)", "O2 and O3": "1 C at 1.27 to 1.28 Å and 1 Cu at 1.93 to 1.96 Å (C–O–Cu 120 to 121°)", "O4 and O5": "1 C at 1.24 to 1.25 Å", "O6": "2 C at 1.42 Å (112° apart) and 1 Cu at 2.43 Å", "N1 and N4": "2 H at 1.01 to 1.03 Å (117 to 124° apart) and 1 C at 1.33 to 1.34 Å", "N2 and N3": "2 C at 1.33 to 1.39 Å (112° apart) and 1 Cu at 1.97 to 1.99 Å", "H1": "1 O at 0.98 Å, facing 1 O at 1.77 Å (O–H···O 170°)", "H2": "1 N at 1.03 Å, facing 1 O at 1.74 Å (N–H···O 159°)", "H3 and H7": "1 N at 1.01 Å, facing 1 O at 1.97 to 1.98 Å (N–H···O 144 to 150°)", "H4": "1 O at 0.98 Å, facing 1 O at 1.75 Å (O–H···O 167°)", "H5, H8, H9, H10, H11 and H12": "1 C at 1.08 to 1.10 Å", "H6": "1 N at 1.01 Å, facing 1 O at 2.21 Å (N–H···O 127°)", "S1 and S2": "2 C at 1.72 to 1.75 Å (90 to 91° apart)"}, "lowest_mixture_of_other_formulas": [{"formula": "(NH4)2SO4", "space_group": "Pna2_1", "share_of_atoms": 0.429, "formation_energy_eV_per_atom": -0.92, "structure_is_from": "the Materials Project"}, {"formula": "C", "share_of_atoms": 0.264}, {"formula": "NH4HCO3", "space_group": "Pccn", "share_of_atoms": 0.143, "formation_energy_eV_per_atom": -0.965, "structure_is_from": "the Materials Project"}, {"formula": "NH4CH2O2N", "space_group": "Ibam", "share_of_atoms": 0.079, "formation_energy_eV_per_atom": -0.731, "structure_is_from": "the Materials Project"}, {"formula": "CuS", "space_group": "R-3m", "share_of_atoms": 0.057, "formation_energy_eV_per_atom": -0.291, "structure_is_from": "our own calculations"}, {"formula": "N2", "space_group": "P4_2/mnm", "share_of_atoms": 0.029, "formation_energy_eV_per_atom": -0.047, "structure_is_from": "the Materials Project"}], "energy_above_that_mixture_meV_per_atom": 211}, "measured": ["Measured at 298 K: a = 9.688 Å, b = 9.720 Å, c = 9.831 Å, α = 68.64°, β = 62.33° and γ = 71.74° (Acta Crystallographica C, 2003; COD 2013439). The relaxed volume is 6.4% smaller. In the measured cell, the relaxed fractional coordinates put every atom but H within 0.18 Å of its measured place, and every H within 0.39 Å. A measured place of H is often rough, above all where it was found with X-rays, which hardly see H and put it too near the atom that it is bonded to."], "notes_on_the_results": {"notes": ["DFT reaches this structure both by itself and after a learned potential has taken the relaxation's first steps. No distortion of lower symmetry was looked for, except any that an order of spins or orbitals brings, so the crystal may be unstable against one.", "Another state ties with parallel spins, which are shown by convention.", "The lowest orders that were compared lie within 1 meV per magnetic atom of each other, so in this method the crystal would order only below about 10 K, if at all, unless other pairs of spins couple more strongly.", "Its volume ends 6% smaller than in the measured structure from which it began. The calculation leaves out thermal and zero-point expansion.", "The strongest bonds, judged by their lengths, form separate CuC₁₀O₅N₄H₁₀S₂ and H₂O groups, and the shortest contact between those is O–H at 1.74 Å. Between atoms other than H it is O–O at 2.71 Å.", "The CuS in the mixture lies 8 meV per atom below a measured form, which is in space group P6_3/mmc (COD 9009723).", "The magnetic order is undecided, since the lowest states are too close to rank with confidence.", "The band gap is indirect, from the zone-boundary point k = (0, 0.5, 0) to the zone-boundary point k = (0.5, 0.5, 0). Both edges of the gap belong to the minority spin. The least direct gap within one spin lies at the zone-boundary point k = (0, 0.5, 0). Here k is in the reciprocal axes of the conventional cell."]}, "run_times": {"relaxation_and_ground_state": ["The learned potential PET-MAD, first guess at the structure, which DFT may not use (70 atoms): 58 s on 4 vCPUs (AMD EPYC).", "r²SCAN+rVV10 single point, 26 runs: from 8 s (70 atoms, 12 k-points, light settings) to 28 s (140 atoms, 6 k-points, spin-polarised, light settings) on 16 vCPUs, summing to 9.1 min.", "r²SCAN+rVV10 relaxation, 5 runs (spin-polarised): from 49 s (70 atoms, 3×3×3 k-mesh, 2 steps) to 2.3 min (140 atoms, 32 k-points, 2 steps) on 16 vCPUs (Intel Xeon), summing to 7.5 min.", "r²SCAN+rVV10 single point with band energies, 3 runs (70 atoms, 4×4×4 k-mesh, spin-polarised): from 92 s (bands at 15 k-points) to 2.7 min (bands at 45 k-points) on 16 vCPUs, summing to 6.3 min.", "Together these used 6.2 vCPU-hours."]}}